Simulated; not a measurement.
{"formula": "V6O7F5", "space_group": "P1", "property": "effective masses", "method": {"name": "r²SCAN+U without spin–orbit coupling or phonons, as the bare bands' conductivity masses, averaged over each edge's carriers at 300 K", "program": "The DFT code and BoltzTraP2 26.3.1"}, "notes": ["A carrier's mass is the harmonic mean over directions.", "The distance to the next band is the least at one k-point, among the states within 0.1 eV of the edge.", "A density-of-states mass is that of one band with both spins which would hold as many carriers.", "The moments are held in their order, which a real crystal may have lost at 300 K. Another order, even of nearly the same energy, can halve or double a heavy mass.", "These masses can depend strongly on the U, and with the same U two codes differed by a quarter in one of our tests. Real carriers in such a crystal may hop as small polarons, which are left out.", "Coordinates of k are in the reciprocal axes of the conventional cell.", "The remaining notes are on the crystal's structure and ground state.", "In our tests on oxides, the gap in r²SCAN with a U missed measured ones by 0.5 eV on average, and was about as often too wide as too narrow.", "r²SCAN+U can choose the wrong magnetic order, or give one to a crystal that really has none."], "caution": "Some of these results are doubtful; see the notes after them.", "structure": {"cell": {"a": 4.582, "b": 5.531, "c": 7.644, "alpha": 87.08, "beta": 89.19, "gamma": 89.37}, "sites": [["V", "1a", 0, 0, 0], ["V", "1a", -0.001, 0.6703, 0.3307], ["V", "1a", 0.4433, 0.1926, 0.3404], ["V", "1a", 0.4779, 0.5122, 0.9918], ["V", "1a", 0.4871, 0.8647, 0.6866], ["V", "1a", 0.9447, 0.3292, 0.6533], ["O", "1a", 0.1658, 0.973, 0.2375], ["O", "1a", 0.261, 0.1522, 0.5789], ["O", "1a", 0.2864, 0.8094, 0.9004], ["O", "1a", 0.2848, 0.4752, 0.2252], ["O", "1a", 0.6903, 0.5422, 0.7732], ["O", "1a", 0.7754, 0.3831, 0.4357], ["O", "1a", 0.7813, 0.0541, 0.7739], ["F", "1a", 0.1761, 0.311, 0.9002], ["F", "1a", 0.1859, 0.6456, 0.5685], ["F", "1a", 0.6755, 0.204, 0.1012], ["F", "1a", 0.6684, 0.8812, 0.4384], ["F", "1a", 0.7791, 0.7062, 0.1015]], "relaxed_in": "r²SCAN+U (U = 1 eV on V)", "starting_structure": "a calculated one from the Materials Project"}, "values": {"electron_mass_mₑ": 5.0, "electron_masses_by_direction_mₑ": {"at 13° from [1−10]": 2.7, "at 14° from [11−1]": 6.8, "at 12° from [111]": 12}, "electron_density_of_states_mass_mₑ": 3.7, "effective_density_of_conduction_states_at_300_K_per_cm3": 1.8e+20, "conduction_bottom_at": "zone-boundary point k = (0.5, 0.5, 0.5)", "distance_to_the_next_conduction_band_of_its_spin_eV": 0.12, "distance_to_the_conduction_bottom_of_the_other_spin_eV": 1.33, "hole_mass_mₑ": 3.8, "hole_masses_by_direction_mₑ": {"at 4° from [1−10]": 1.7, "at 13° from [110]": 6.9, "at 3° from the normal to the ab plane": 21}, "hole_density_of_states_mass_mₑ": 3.8, "effective_density_of_valence_states_at_300_K_per_cm3": 1.9e+20, "valence_top_at": "near k = (−0.06, 0.45, 0.23)", "distance_to_the_next_valence_band_of_its_spin_eV": 0.17, "distance_to_the_valence_top_of_the_other_spin_eV": 2.13}, "ground_state": {"method": "r²SCAN+U", "program": "dft", "energy_above_hull_meV_per_atom": 29, "magnetic_order": "ferromagnetic"}, "notes_on_the_results": {"notes": ["HSE06 puts the valence top at zone-boundary point k = (0, 0.5, 0), so the holes' masses may differ from these.", "The gap of these bands, 0.53 eV, is well under HSE06's, 1.70, but HSE06 can overstate the gaps of such compounds, so either may be the nearer.", "The real crystal may be a metal, without these band edges."], "on_the_method": {"known_error": "We have no test on magnets or on bands as narrow as its electrons' and holes', whose masses depend strongly on the functional and the U, and whose real carriers often hop as small polarons."}}, "run_times": {"this_property": ["r²SCAN+U single point with band energies, 6 runs (18 atoms, 192 k-points, spin-polarised): from 40 s (bands at 1 k-point) to 92 s (bands at 285 k-points) on 16 vCPUs (AMD EPYC), summing to 6.9 min.", "BoltzTraP2, band interpolation and Boltzmann transport (18 atoms, 7 bands, 510 irreducible k-points): 11 s on 4 vCPUs (AMD EPYC).", "Together these used 1.9 vCPU-hours."]}}